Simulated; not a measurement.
{"formula": "LaAu2Sn2", "space_group": "I4/mmm", "property": "orbital make-up of the electronic states", "method": {"name": "r²SCAN, with Löwdin's projections of the states", "program": "our DFT code", "known_error": "In our tests on 61 crystals, our DFT code and VASP agreed within 0.05 eV on a centre and 1 point on a share nine times in ten, but another choice of orbitals often changes a share by 10 to 60% of itself, and typically moves a centre by 0.1 eV, or by 0.3 for an early metal's d and 0.7 for a metal's p."}, "notes": ["Our DFT code projects the states on free atoms' orbitals, made orthogonal by Löwdin's method, and our own script averages over energy, so counts and shares are approximate.", "A shell's centre is the mean energy of the middle 80% of its filled states, over all its element's atoms, and its marks are the means around their 10% and 90% points. Its count includes its share of the bonds, so a formally empty shell has one too.", "Energies are from the Fermi level, and states are counted down to −12 eV, or −17 for La 5d, Sn 5s and Sn 5p. A shell may have gaps between its marks, so its centre is a mean and needn't be a level. Weight in a distant band can pull a mark far out, and the centre too.", "Densities of states are of both spins, and are converged to about 5%, except beside narrow peaks and in dips. Those at the Fermi level are averaged over about 0.1 eV, so beside a steep edge they take in its tail.", "The rest of the states lies in shells that aren't named, such as most elements' outer s, or in no orbital, as between the atoms. Most metals' empty p shells aren't projected on, so their neighbours' counts and shares take in part of that weight.", "The d shell of La is wide enough to take in part of the neighbours' states, so its weight in the filled states and at the Fermi level can be too high.", "The f shell of La is empty in the free atom, so its count is mixed in from other states, and its weight in the filled states and at the Fermi level depends much on the projection.", "These states are calculated without spin–orbit coupling, which would split Au 5d and Sn 5p."], "caution": "The crystal's structure or ground state is in some doubt; see the notes after the results.", "structure": {"cell": {"a": 4.468, "c": 12.279}, "sites": [["La", "2a", 0, 0, 0], ["Au", "4e", 0, 0, 0.3915], ["Sn", "4d", 0, 0.5, 0.25]], "relaxed_in": "r²SCAN", "starting_structure": "a calculated one from the Alexandria database"}, "values": {"filled_shells": {"La 5d": {"electrons_per_atom": 2.0, "centre_eV": -2.52, "lower_mark_eV": -6.5, "upper_mark_eV": -0.4}, "La 4f": {"electrons_per_atom": 0.2, "centre_eV": -1.67, "lower_mark_eV": -5.3, "upper_mark_eV": -0.2}, "Au 5d": {"electrons_per_atom": 9.6, "centre_eV": -5.08, "lower_mark_eV": -6.2, "upper_mark_eV": -3.5}, "Sn 5s": {"electrons_per_atom": 1.5, "centre_eV": -7.45, "lower_mark_eV": -10.5, "upper_mark_eV": -2.0}, "Sn 5p": {"electrons_per_atom": 2.8, "centre_eV": -3.56, "lower_mark_eV": -7.8, "upper_mark_eV": -0.7}}, "states_at_the_fermi_level_per_eV_per_atom": 0.31, "mean_states_per_eV_per_atom_in_ranges_from_the_fermi_level": {"−1.5 to 0 eV": 0.48, "−0.3 to 0 eV": 0.39, "0 to 0.3 eV": 0.29, "0 to 1.5 eV": 0.81}, "shares_at_the_fermi_level_percent": {"Sn 5p": 38, "La 5d": 27, "Au 5d": 10, "Sn 5s": 9, "La 4f": 6, "the rest": 12}, "states_at_the_fermi_level_per_eV_per_atom_of_its_element": {"La 5d": 0.41, "La 4f": 0.086, "Au 5d": 0.074, "Sn 5s": 0.068, "Sn 5p": 0.29}}, "ground_state": {"method": "r²SCAN", "program": "our DFT code", "energy_above_hull_meV_per_atom": 51, "magnetic_order": "none"}, "notes_on_the_results": {"notes": ["Within 1.5 eV of the Fermi level the density of states, per eV and atom and averaged over about 0.1 eV, is highest (5.78) at the upper end of that range. Within 1.5 eV of the Fermi level it is lowest (0.15) at +0.65 eV.", "The remaining notes are on the crystal's structure and ground state.", "The crystal lies 51 meV per atom above another structure of this formula, one from our own calculations in space group P2_1/m."]}, "run_times": {"this_property": ["Our DFT code, r²SCAN single point with density of states (5 atoms, 9×9×9 k-mesh, 16×16×16 k-mesh for the density of states): 16 s on 16 vCPUs (Intel Xeon)."]}}